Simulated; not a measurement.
{"formula": "CeCoIn5", "space_group": "P4/mmm", "property": "the elastic constants, and the bulk, shear and Young's moduli", "method": {"name": "small strains, starting from the crystal as relaxed in PBEsol", "program": "our DFT code", "run_in": "PBEsol", "as_run": ["Our DFT code strained the relaxed crystal, in PBEsol."], "in_general": "The cell is strained slightly along each independent direction, its atoms are relaxed, and the elastic constants are read from the stresses, in the ground state's own method and magnetic order. The moduli are Hill's means for a dense polycrystal at 0 K. They say how a perfect crystal gives at first, and nothing of when it yields or breaks. Our DFT code, VASP or ABINIT gives the forces and stresses, and our own scripts fit the constants to them. Outside our DFT code they also relax the atoms, and they correct VASP's stress for its cutoff."}, "notes": ["Our DFT code strained the relaxed crystal, in PBEsol."], "structure": {"cell": {"a": 4.557, "c": 7.422}, "sites": [["Ce", "1a", 0, 0, 0], ["Co", "1b", 0, 0, 0.5], ["In", "1c", 0.5, 0.5, 0], ["In", "4i", 0, 0.5, 0.308]], "relaxed_in": "PBEsol", "starting_structure": "a measured one from the Crystallography Open Database"}, "values": {"bulk_modulus_in_GPa": 78, "shear_modulus_in_GPa": 46, "Young's_modulus_in_GPa": 115}, "notes_on_the_results": {"notes": ["Elastic constants in GPa (atoms relaxed under strains of about 2%, x along a and y in the plane of a and b): C₁₁ = 141, C₁₂ = 42.8, C₁₃ = 49.4, C₃₃ = 141, C₄₄ = 42.6, C₆₆ = 50.8.", "A polycrystal, by Hill's mean: bulk modulus 78.5 GPa, shear modulus 45.9 GPa, Young's modulus 115 GPa, Poisson's ratio 0.26."]}, "run_times": {"this_calculation": ["Our DFT code, PBEsol relaxation in a fixed cell for the elastic constants, 6 runs (7 atoms, 2,025 k-points, spin-polarised): from 91 s (3 steps) to 7.7 min (6 steps) on 16 vCPUs, summing to 24 min."]}}